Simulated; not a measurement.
{"formula": "RbBa2(N3)5", "space_group": "P2/c", "property": "lattice thermal conductivity", "of": {"temperature_K": 300}, "method": {"name": "the phonons' Boltzmann equation with three-phonon, four-phonon and isotope scattering, and wave-like tunnelling between branches, on forces from r²SCAN", "program": "The DFT code, phono3py 4.13 and FourPhonon 1.3, with our own scripts for the force constants", "known_error": "In our tests near 300 K, some in PBEsol, crystals that were too anharmonic for this method or had imaginary modes came out at 0.3 to 4 times the measured value."}, "notes": ["Wavevectors q are in the reciprocal axes of the conventional cell.", "The remaining notes are on the crystal's structure and ground state.", "r²SCAN makes azides too stable beside N₂. So an azide can seem stable though the real one would release energy by giving off N₂.", "The gap in r²SCAN is typically 20 to 30% too narrow, by our tests."], "caution": "Some of these results are doubtful; see the notes after them.", "structure": {"cell": {"a": 8.705, "b": 5.642, "c": 14.606, "beta": 126.47}, "sites": [["Rb", "2e", 0, 0.0785, 0.25], ["Ba", "4g", 0.3126, 0.4974, 0.0502], ["N", "2a", 0, 0, 0], ["N", "2d", 0.5, 0, 0], ["N", "2f", 0.5, 0.0046, 0.25], ["N", "2f", 0.5, 0.2122, 0.25], ["N", "2f", 0.5, 0.7968, 0.25], ["N", "4g", 0.0889, 0.4937, 0.1365], ["N", "4g", 0.1336, 0.0037, 0.9985], ["N", "4g", 0.1626, 0.4398, 0.7305], ["N", "4g", 0.2353, 0.3751, 0.8239], ["N", "4g", 0.4277, 0.1733, 0.4468]], "relaxed_in": "r²SCAN", "starting_structure": "a measured one from the Crystallography Open Database"}, "values": {"conductivity_W_per_m_K": null}, "ground_state": {"method": "r²SCAN", "program": "dft", "energy_above_hull_meV_per_atom": 49, "magnetic_order": "none"}, "notes_on_the_results": {"notes": ["The conductivity isn't settled, since the calculation gives its phonons a mean width of 27.8% of their frequencies, counting none as over 100%, which is too wide for the method, whose limit is 8%. That width may be the method's error, since the crystal has stiff bonds, with phonons up to 2200 cm⁻¹, and where such bonds swing, as in a molecular ion, this method can overstate four-phonon scattering. Without four-phonon scattering, whose calculated rates are unsure once they are so high, the mean width would be 5.4%. The fitted force constants give no imaginary phonon.", "The solution itself came to 0.65 W/(m K), as a mean over directions. That and the figures below may be far off, and count as no values. In our tests, crystals that were too anharmonic mostly came out at 0.4 to 0.9 times their measured conductivities, but CuI at 4 times. The force constants were fitted to the forces in 70 randomly displaced supercells, with Born charges found by perturbation theory with r²SCAN.", "By direction, the solution came to 0.51 W/(m K) along a, 0.72 along b and 0.69 along c, and its principal values are 0.50, 0.72 and 0.72. The lowest lies 11° from a.", "The heat capacity is 1.80 MJ/(m³ K). In displacements as large as classical thermal motion's, the cubic forces are 18% of the harmonic ones. The strongest bonds set that figure, which says little of a loosely held atom. Over all the modes, most of which carry little heat, the phonons' widths are on average 27.8% of their frequencies, and would be 5.4% without four-phonon scattering. Four-phonon collisions make 61% of the scattering of those that carry the heat.", "Half of the heat is carried by phonons below 33 cm⁻¹, and nine tenths below 95, in a spectrum that reaches 2200 and whose widest gap runs from 1403 to 2102. Half is carried by free paths of over 2.4 nm, in modes that hold 0.55% of the heat capacity. Half is carried by phonons that are faster than 1.9 km/s, and half by those that live longer than 1.2 ps. These medians follow whichever modes still carry the heat, so more scattering can raise them.", "By frequency, in steps of 20 cm⁻¹ from zero, the shares of the heat are 20, 42, 16, 10, 3, 2, 1 and 2%, with 4% above 160. By branch, counted from the lowest at each wavevector, the first 6 carry 18, 32, 12, 4, 7 and 3%, and the other 102 together 25%.", "These are the 8 modes with the largest shares of the heat on this mesh of 135 wavevectors, each with its number of equivalent wavevectors, its frequency, speed and lifetime, and their joint share: branch 2 at q = (0, 0, 1/3), ×2, 19 cm⁻¹, 2.5 km/s, 6.5 ps, 6.9%; branch 3 at q = (1/5, 0, 0), ×2, 33 cm⁻¹, 3.3 km/s, 3.0 ps, 5.7%; branch 2 at q = (1/5, 0, 0), ×2, 22 cm⁻¹, 2.5 km/s, 3.8 ps, 4.0%; branch 2 at q = (1/5, 0, −1/3), ×2, 16 cm⁻¹, 2.1 km/s, 5.5 ps, 3.7%; branch 2 at q = (0, 1/9, 1/3), ×4, 26 cm⁻¹, 2.2 km/s, 2.6 ps, 3.3%; branch 2 at q = (0, 1/9, 0), ×2, 13 cm⁻¹, 2.0 km/s, 6.9 ps, 3.0%; branch 2 at q = (1/5, 1/9, −1/3), ×4, 25 cm⁻¹, 2.2 km/s, 2.2 ps, 2.7%; branch 5 at q = (0, 0, 1/3), ×2, 39 cm⁻¹, 3.8 km/s, 0.94 ps, 2.3%. The modes nearest Γ also stand for the longer waves that the mesh misses, so their shares, and those of the lowest frequencies, depend on the mesh. The four-phonon rates are sampled at random, so the lifetime and share of a mode that is scattered mostly that way can be far off.", "It would be 46% higher without four-phonon scattering, the same with one isotope of each element, and the same by relaxation times. Tunnelling between modes gives 80% of it, or 0.52 W/(m K), which is left out of the shares of the heat above. Our own correction for the longest sound waves, which phono3py's mesh samples poorly, gives 4% of the conductivity. In grains of 100 nm, whose walls scatter every phonon, it is 0.64 W/(m K), or 98% as much. That includes 0.52 W/(m K) of tunnelling, which was calculated again with the walls' scattering added to the modes' widths. Of the heat in those grains, tunnelling aside, half is carried below 33 cm⁻¹ and nine tenths below 98, and the lowest three branches carry 60%. With tunnelling, the conductivity within such a grain is 0.50 W/(m K) along a, 0.72 along b and 0.67 along c. Tunnelling isn't calculated again for the mean values without four-phonon scattering and with one isotope of each element, but is held at 0.52 W/(m K).", "By the fitted force constants, the lowest optical mode at Γ is 35 cm⁻¹, with 41% of its kinetic energy on N, 34% on Rb and 26% on Ba; and the lowest mode of the waves that double the cell, at q = (0, 0, 1/2), is 26 cm⁻¹, moving the atoms mostly along b, with 50% of its kinetic energy on Ba, 36% on N and 14% on Rb. Under 40 cm⁻¹ the fit can be off by tens of cm⁻¹, and can hide a weak instability. A mode can be low because its atoms are heavy, so these shares needn't show which atom is held most loosely.", "At 300 K its phonons are strongly damped. Heat then also shifts their frequencies, which is left out, and can change the value by a third or more. The widths and the four-phonon share may be too high, and the conductivity too low, since the crystal has stiff bonds, with phonons up to 2200 cm⁻¹, and where such bonds swing, as in a molecular ion, this method can overstate four-phonon scattering.", "A separate calculation of its harmonic spectrum, by frozen waves, found no imaginary mode at its own wavevectors."]}, "run_times": {"this_property": ["Drawing of randomly displaced supercells: 5 s on 4 vCPUs (AMD EPYC).", "r²SCAN single point, 74 runs: from 8 s (108 atoms, 2 k-points) to 32 s (180 atoms, 4 k-points) on 16 vCPUs (AMD EPYC), summing to 20 min.", "r²SCAN DFPT permittivity and Born charges with their ground state (36 atoms, 18 k-points, further k-points of its own for the field's response): 29 s on 16 vCPUs (AMD EPYC).", "phono3py and FourPhonon, phonon Boltzmann transport with three-phonon scattering and randomly sampled four-phonon processes, after a fit of force constants to given forces (36 atoms, 135 three-phonon q-points): 11 min on 16 vCPUs (AMD EPYC).", "Together these used 8.6 vCPU-hours."]}}